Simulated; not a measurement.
{"formula": "Pt3Cu3Zn2", "space_group": "Pmmm", "property": "Bader charges", "method": {"name": "r²SCAN, with Bader's analysis of the density", "program": "our DFT code", "known_error": "In our tests on over 100 crystals, our DFT code's and VASP's mean charges of an element differed by 0.01 e in the median, and by about 0.3 e at most, in perchlorates, where our DFT code's match a calculation with all the electrons."}, "notes": ["Sites are numbered by element in the order of the structure's list, and are given only where an element's atoms differ by 0.05 e or more.", "A Bader charge is not an oxidation state: in a salt it's usually smaller, and in an alloy it also counts how the atoms share the space.", "Our own script averages the atoms' charges, and gives any maximum of the density on a bond between two like atoms of a non-metal or metalloid to those atoms.", "Electrons between the atoms, as in an electride, count as an atom's unless the density has a maximum there.", "The values leave out spin–orbit coupling."], "values": {"mean_charges_e": {"Pt": -0.64, "Cu": 0.23, "Zn": 0.61}, "charges_of_unlike_sites_e": {"Pt1": -0.52, "Pt2": -0.82, "Pt3": -0.57, "Cu1": 0.17, "Cu2": 0.26}, "mean_basin_volumes_Å3": {"Pt": 17.8, "Cu": 11.1, "Zn": 10.3}}, "structure": {"cell": {"a": 3.846, "b": 3.923, "c": 7.107}, "sites": [["Pt", "1a", 0, 0, 0], ["Pt", "1c", 0, 0, 0.5], ["Pt", "1f", 0.5, 0.5, 0], ["Cu", "1h", 0.5, 0.5, 0.5], ["Cu", "2r", 0, 0.5, 0.2556], ["Zn", "2s", 0.5, 0, 0.2516]], "relaxed_in": "r²SCAN", "starting_structure": "a calculated one from the Alexandria database"}, "ground_state": {"method": "r²SCAN", "program": "our DFT code", "energy_above_hull_meV_per_atom": 27, "magnetic_order": "none"}, "run_times": {"this_property": ["Our DFT code, r²SCAN single point with Bader charges (8 atoms, 810 k-points): 37 s on 4 vCPUs (AMD EPYC)."]}}